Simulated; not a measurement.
{"subject": "A step of wet etching: the Si–N bond of Si(CH₂SiH₃)(OH)₂–NHSiH₃, attacked in water by HO₂⁻, keeping its O–O bond, with 3 further water molecules", "context": "The cluster is a free molecule that stands for one site of SiCN, with no lattice to hold it. The etchant is met in the SC-1 clean. Clusters and etchants are crossed systematically, so this needn't be a workable etch, and one step's rate isn't a film's etch rate.", "cluster_smiles": "O[Si:1](O)(C[SiH3])[NH:2][SiH3]", "etchant_smiles": "[O-:3]O", "numbered_atoms": "1 is the centre, 2 leaves it, and 3 or an atom like it attacks. Protons on N, O, S and halogens are free to move, so the names are of the starting forms.", "total_charge": -1, "method": {"search": "A learned potential (OrbMol-v2), with a correction for the solvent that we fitted to DFT, searched at random for the complexes, intermediates and saddles, with protons passing directly or by way of the other molecules. It kept only paths on which the named etchant breaks the named bond, though a water may bind the centre too, and which leave the cluster's other bonds whole. So an attack by another of the molecules, on another bond or on a capping group may be faster. Most of that search ran on a quicker network that we taught to copy the potential, which then refined the lowest. All structures are closed shells, so no path by way of radicals, or of the solid's own electrons and holes, was searched.", "structures_and_vibrations": "B3LYP-D4 in PySCF, in a C-PCM continuum of water with SMD's radii (but at least 2 Å for metals), then converged the lowest candidates, followed each saddle downhill to both its ends by relaxations in short steps, and gave the vibrations, by differences of its forces. Its basis is def2-SVP on H to F, and def2-TZVP on heavier atoms without the main groups' f functions, with diffuse functions on N, chalcogens and halogens. Every structure, vibration and energy here is from DFT or beyond. ", "energies": "Final energies are single points by PySCF, in the def2-TZVPD basis with density fitting, in SMD's continuum of water at 25 °C, with SMD18's radii for Br and I and at least 2 Å for each metal. Elements past Kr have def2's scalar-relativistic core potentials, and there is no other relativity, no spin–orbit coupling and no counterpoise correction. The second continuum is C-PCM, with 1.2 times the van der Waals radii (1.32 Å for H, and at least 2.4 Å for metals) and no surface tensions. The values in a vacuum are on the same structures. There most ions with two or more negative charges don't bind their last electrons, which only the basis holds in. CCSD(T) is a composite estimate of its basis limit in a vacuum, with ωB97M-V's solvation energy added: Hartree–Fock in quadruple zeta, MP2's correlation extrapolated from triple and quadruple zeta (both by PySCF), and Psi4's DLPNO-CCSD(T) less its local MP2 in triple zeta, with its normal cut-offs, but for a tight one on pairs and looser ones on triples. The bases are jun-cc-pV(n+d)Z for H, B to F and Al to Cl, cc-pwCVnZ for the d block, and aug-cc-pwCVnZ less its highest diffuse shell for the heavier p block, with core potentials from Cu on. The d block's outer cores and the heavier p block's d shells are correlated, and other cores are frozen. On 14 small reactions of ours, the local approximation was 0.014 eV (0.6% of their mean size) from canonical CCSD(T) on average, and at most 0.04 eV (3%), and bound every complex a little too weakly.", "charges_and_bond_orders": "Charges, Wiberg's bond orders (both in intrinsic atomic orbitals) and frontier levels are ωB97M-V's in SMD. Atoms are numbered by their lines in that point's own structure, and angles are in degrees.", "free_energies": "A free energy adds to each method's energy the zero-point and thermal terms of a rigid rotor and harmonic oscillator, with Grimme's free-rotor entropy for soft modes, at 1 mol/L. Each state is the lowest arrangement that was found for it, with no symmetry number or entropy of conformers, so values are for one bond. Changes of conformer and of hydrogen bonds, the moves of protons away from an intermediate's centre or within the reactants' and products' complexes, and a metal's uptake of water are all taken to be fast.", "barriers_and_rates": "The barrier is the largest rise in free energy along the path, from the separate reactants, their complex, or any intermediate that is reached before that rise's top. B3LYP-D4, with estimated thermal terms, judges which minima off the path are so reached. But where such a minimum seemed deep enough to raise the barrier, and its way in lay within about 30 kJ/mol of that top, ωB97M-V at 25 °C settles it for all methods. Every method's barrier is along the path that is lowest by ωB97M-V, which needn't be its own lowest. Rates are Eyring's, with no tunnelling or recrossing. The continuum is that of pure water at 25 °C at every temperature, which is a rough stand-in for a hot or concentrated bath, and its own entropy is counted in the energy. Bringing molecules together costs a gas's entropy here, so a barrier from the separate reactants probably grows too fast with temperature, by roughly 15 kJ/mol in 100 K, and these rates give no reliable activation energy."}, "known_errors": "These calculations missed their check against measurements, in every method. On 31 measured rates of molecules in water, ωB97M-V's barriers are 13 kJ/mol (17%) off on average, which is over a hundredfold in rate. It orders 49 of 53 clearly different pairs of molecules' rates rightly, but its differences are about as far off as the measured ones are large. Against 19 etch rates of Si, Ge and their compounds, each taken as one site's barrier, it's 27 kJ/mol (30%) off, and orders only 16 of 21 clear pairs rightly, so it doesn't predict selectivities. Its 22 activation energies are 30 kJ/mol (51%) too low on average. No molecule tested an oxidation, fluoride's attack on Si, or any bond of Si or Ge but Si–O, and nothing tested HfO₂, ZrO₂, a low-k film or any III–V compound but AlN. For Si–N bonds, ωB97M-V's barriers are 38 kJ/mol (40%) too low on average against six etch rates of silicon nitride, and they wrongly make it faster than silica in dilute HF. In our own tests, three new searches in place of the one, with an earlier and less thorough way of following them up, moved 102 barriers by 4 kJ/mol (6%) on average, 13 of them by over 10, and by at most 26. Converging and vibrating the structures again in a triple-zeta basis on every atom moved 21 smaller cases' barriers by 1.2 kJ/mol (1.4%) on average, and by at most 4. The forces leave out the grid's response. Adding it, on a finer grid, moved 34 structures' free energies by 0.3 kJ/mol on average (0.4% of a typical barrier), and by at most 3.", "separate_reactants": {"about": "The zero of every level is the cluster alone at 1 mol/L, and the etchant together with its waters at 1 mol/L, each in the continuum. The etchant's waters are arranged as in a further search, for forms with fewer hydrogen bonds, whose softer vibrations lower the free energy. ", "cluster": {"centre": "Si2", "centre's_charge": 1.8, "centre's_neighbours": [{"atoms": "Si2–N6", "group": "NH(Si), which leaves", "length_ang": 1.714, "bond_order": 0.77, "charge": -1.21, "hydrogen_bonds_accepted": 0}, {"atoms": "Si2–O1", "group": "OH", "length_ang": 1.656, "bond_order": 0.73, "charge": -0.91, "hydrogen_bonds_accepted": 0, "angle_from_the_leaving_atom": 102}, {"atoms": "Si2–O3", "group": "OH", "length_ang": 1.655, "bond_order": 0.76, "charge": -0.91, "hydrogen_bonds_accepted": 0, "angle_from_the_leaving_atom": 111}, {"atoms": "Si2–C4", "group": "CH₂(Si)", "length_ang": 1.851, "bond_order": 0.77, "charge": -1.14, "angle_from_the_leaving_atom": 115}], "highest_filled_eV": -9.756, "lowest_empty_eV": 0.785}, "etchant_with_its_waters": {"molecules": "HO₂⁻ + 3 H₂O", "highest_filled_eV": -8.871, "imaginary_modes_counted_as_real_per_cm": ["54i"]}}, "mechanism": "associative: the centre takes a new group, and the bond breaks afterwards", "lowest_path_found": [{"point": "the reactants' complex", "molecules": "Si₃CH₁₀NO₂⁻ + H₂O₂ + 3 H₂O", "free_energy_at_25_C_kJ_per_mol": {"ωB97M-V": 5.5, "PBE0-D3(BJ)": -0.3, "r²SCAN-D4": -3.6, "LC-ωPBE-D3(BJ)": 7.9, "ωB97M-V in C-PCM": -2.2}, "energy_without_thermal_terms_by_ωB97M-V_kJ_per_mol": -67.8, "centre": "Si2", "centre's_charge": 1.75, "centre's_neighbours": [{"atoms": "Si2–N6", "group": "NH(Si), which leaves", "length_ang": 1.738, "bond_order": 0.71, "charge": -1.21, "hydrogen_bonds_accepted": 0}, {"atoms": "Si2–O1", "group": "O", "length_ang": 1.612, "bond_order": 0.9, "charge": -1.02, "hydrogen_bonds_accepted": 3, "angle_from_the_leaving_atom": 113}, {"atoms": "Si2–O3", "group": "OH", "length_ang": 1.67, "bond_order": 0.71, "charge": -0.94, "hydrogen_bonds_accepted": 0, "angle_from_the_leaving_atom": 104}, {"atoms": "Si2–C4", "group": "CH₂(Si)", "length_ang": 1.868, "bond_order": 0.74, "charge": -1.12, "angle_from_the_leaving_atom": 109}], "imaginary_modes_counted_as_real_per_cm": ["6i"]}, {"point": "saddle 1", "what": "Between the two ends of its descents, Si2–O8 forms.", "unstable_mode_per_cm": "82i", "that_mode_mostly_changes": ["Si2–O8"], "free_energy_at_25_C_kJ_per_mol": {"ωB97M-V": 42.2, "PBE0-D3(BJ)": 47.7, "r²SCAN-D4": 40.2, "LC-ωPBE-D3(BJ)": 50.8, "ωB97M-V in C-PCM": 40.3}, "energy_without_thermal_terms_by_ωB97M-V_kJ_per_mol": -38.6, "centre": "Si2", "centre's_charge": 1.76, "centre's_neighbours": [{"atoms": "Si2–N6", "group": "NH(Si), which leaves", "length_ang": 1.724, "bond_order": 0.76, "charge": -1.18, "hydrogen_bonds_accepted": 0}, {"atoms": "Si2–O1", "group": "OH", "length_ang": 1.69, "bond_order": 0.67, "charge": -0.93, "hydrogen_bonds_accepted": 0, "angle_from_the_leaving_atom": 96}, {"atoms": "Si2–O3", "group": "OH", "length_ang": 1.664, "bond_order": 0.74, "charge": -0.92, "hydrogen_bonds_accepted": 0, "angle_from_the_leaving_atom": 121}, {"atoms": "Si2–C4", "group": "CH₂(Si)", "length_ang": 1.869, "bond_order": 0.75, "charge": -1.11, "angle_from_the_leaving_atom": 117}, {"atoms": "Si2–O8", "group": "O(O)", "length_ang": 2.506, "bond_order": 0.15, "charge": -0.55, "hydrogen_bonds_accepted": 2, "angle_from_the_leaving_atom": 77}]}, {"point": "intermediate 1", "what": "an adduct", "molecules": "Si₃CH₁₂NO₄⁻ + 3 H₂O", "free_energy_at_25_C_kJ_per_mol": {"ωB97M-V": 30.4, "PBE0-D3(BJ)": 37.5, "r²SCAN-D4": 31.3, "LC-ωPBE-D3(BJ)": 36.9, "ωB97M-V in C-PCM": 26.7}, "energy_without_thermal_terms_by_ωB97M-V_kJ_per_mol": -56.2, "centre": "Si2", "centre's_charge": 1.71, "centre's_neighbours": [{"atoms": "Si2–N6", "group": "NH(Si), which leaves", "length_ang": 1.747, "bond_order": 0.74, "charge": -1.17, "hydrogen_bonds_accepted": 0}, {"atoms": "Si2–O1", "group": "OH", "length_ang": 1.716, "bond_order": 0.65, "charge": -0.86, "hydrogen_bonds_accepted": 1, "angle_from_the_leaving_atom": 122}, {"atoms": "Si2–O3", "group": "OH", "length_ang": 1.783, "bond_order": 0.54, "charge": -0.89, "hydrogen_bonds_accepted": 1, "angle_from_the_leaving_atom": 92}, {"atoms": "Si2–C4", "group": "CH₂(Si)", "length_ang": 1.883, "bond_order": 0.73, "charge": -1.1, "angle_from_the_leaving_atom": 121}, {"atoms": "Si2–O8", "group": "O(O)", "length_ang": 1.881, "bond_order": 0.44, "charge": -0.54, "hydrogen_bonds_accepted": 1, "angle_from_the_leaving_atom": 85}]}, {"point": "saddle 2", "what": "Between the two ends of its descents, H24 moves from O9 to N6.", "unstable_mode_per_cm": "898i", "that_mode_mostly_changes": ["O9–H24", "N6–H24"], "free_energy_at_25_C_kJ_per_mol": {"ωB97M-V": 65.1, "PBE0-D3(BJ)": 60.5, "r²SCAN-D4": 49.0, "LC-ωPBE-D3(BJ)": 68.2, "ωB97M-V in C-PCM": 62.2}, "energy_without_thermal_terms_by_ωB97M-V_kJ_per_mol": -16.1, "centre": "Si2", "centre's_charge": 1.72, "centre's_neighbours": [{"atoms": "Si2–N6", "group": "NH₂(Si), which leaves", "length_ang": 1.949, "bond_order": 0.47, "charge": -1.06, "hydrogen_bonds_accepted": 0}, {"atoms": "Si2–O1", "group": "OH", "length_ang": 1.771, "bond_order": 0.56, "charge": -0.89, "hydrogen_bonds_accepted": 1, "angle_from_the_leaving_atom": 171}, {"atoms": "Si2–O3", "group": "OH", "length_ang": 1.689, "bond_order": 0.68, "charge": -0.89, "hydrogen_bonds_accepted": 0, "angle_from_the_leaving_atom": 87}, {"atoms": "Si2–C4", "group": "CH₂(Si)", "length_ang": 1.887, "bond_order": 0.74, "charge": -1.11, "angle_from_the_leaving_atom": 93}, {"atoms": "Si2–O8", "group": "O(O)", "length_ang": 1.74, "bond_order": 0.64, "charge": -0.56, "hydrogen_bonds_accepted": 1, "angle_from_the_leaving_atom": 88}], "other_changing_bonds": [{"atoms": "N6–H24", "length_ang": 1.247, "bond_order": 0.46}, {"atoms": "O9–H24", "length_ang": 1.242, "bond_order": 0.39}]}, {"point": "intermediate 2", "what": "an adduct", "molecules": "Si₃CH₁₂NO₄⁻ + 3 H₂O", "free_energy_at_25_C_kJ_per_mol": {"ωB97M-V": 38.9, "PBE0-D3(BJ)": 45.9, "r²SCAN-D4": 29.9, "LC-ωPBE-D3(BJ)": 47.3, "ωB97M-V in C-PCM": 41.0}, "energy_without_thermal_terms_by_ωB97M-V_kJ_per_mol": -48.1, "centre": "Si2", "centre's_charge": 1.73, "centre's_neighbours": [{"atoms": "Si2–N6", "group": "NH₂(Si), which leaves", "length_ang": 2.185, "bond_order": 0.29, "charge": -0.95, "hydrogen_bonds_accepted": 0}, {"atoms": "Si2–O1", "group": "OH", "length_ang": 1.671, "bond_order": 0.73, "charge": -0.92, "hydrogen_bonds_accepted": 0, "angle_from_the_leaving_atom": 82}, {"atoms": "Si2–O3", "group": "OH", "length_ang": 1.674, "bond_order": 0.7, "charge": -0.91, "hydrogen_bonds_accepted": 0, "angle_from_the_leaving_atom": 81}, {"atoms": "Si2–C4", "group": "CH₂(Si)", "length_ang": 1.879, "bond_order": 0.75, "charge": -1.11, "angle_from_the_leaving_atom": 88}, {"atoms": "Si2–O8", "group": "O(O)", "length_ang": 1.741, "bond_order": 0.62, "charge": -0.62, "hydrogen_bonds_accepted": 0, "angle_from_the_leaving_atom": 180}]}, {"point": "saddle 3", "what": "Between the two ends of its descents, Si2–N6 breaks and H14 moves from O3 to O11.", "unstable_mode_per_cm": "562i", "that_mode_mostly_changes": ["O11–H14", "O3–H14"], "free_energy_at_25_C_kJ_per_mol": {"ωB97M-V": 47.6, "PBE0-D3(BJ)": 49.1, "r²SCAN-D4": 35.4, "LC-ωPBE-D3(BJ)": 50.6, "ωB97M-V in C-PCM": 49.5}, "energy_without_thermal_terms_by_ωB97M-V_kJ_per_mol": -26.3, "centre": "Si2", "centre's_charge": 1.73, "centre's_neighbours": [{"atoms": "Si2–N6", "group": "NH₂(Si), which leaves", "length_ang": 2.127, "bond_order": 0.32, "charge": -0.94, "hydrogen_bonds_accepted": 0}, {"atoms": "Si2–O1", "group": "OH", "length_ang": 1.683, "bond_order": 0.7, "charge": -0.9, "hydrogen_bonds_accepted": 0, "angle_from_the_leaving_atom": 82}, {"atoms": "Si2–O3", "group": "OH", "length_ang": 1.638, "bond_order": 0.79, "charge": -0.96, "hydrogen_bonds_accepted": 1, "angle_from_the_leaving_atom": 87}, {"atoms": "Si2–C4", "group": "CH₂(Si)", "length_ang": 1.882, "bond_order": 0.74, "charge": -1.11, "angle_from_the_leaving_atom": 88}, {"atoms": "Si2–O8", "group": "O(O)", "length_ang": 1.799, "bond_order": 0.53, "charge": -0.55, "hydrogen_bonds_accepted": 1, "angle_from_the_leaving_atom": 175}], "other_changing_bonds": [{"atoms": "O3–H14", "length_ang": 1.144, "bond_order": 0.49}, {"atoms": "O11–H14", "length_ang": 1.288, "bond_order": 0.36}]}, {"point": "the products' complex", "molecules": "Si₂CH₇O₄⁻ + SiH₅N + 3 H₂O", "free_energy_at_25_C_kJ_per_mol": {"ωB97M-V": -3.4, "PBE0-D3(BJ)": -4.4, "r²SCAN-D4": -14.9, "LC-ωPBE-D3(BJ)": 4.7, "ωB97M-V in C-PCM": -7.7}, "energy_without_thermal_terms_by_ωB97M-V_kJ_per_mol": -81.9, "centre": "Si2", "centre's_charge": 1.76, "centre's_neighbours": [{"atoms": "Si2–N6", "group": "NH₂(Si), which leaves", "length_ang": 3.667, "bond_order": 0, "charge": -1.0, "hydrogen_bonds_accepted": 1}, {"atoms": "Si2–O1", "group": "OH", "length_ang": 1.654, "bond_order": 0.75, "charge": -0.94, "hydrogen_bonds_accepted": 0}, {"atoms": "Si2–O3", "group": "O", "length_ang": 1.592, "bond_order": 0.97, "charge": -1.06, "hydrogen_bonds_accepted": 3}, {"atoms": "Si2–C4", "group": "CH₂(Si)", "length_ang": 1.863, "bond_order": 0.75, "charge": -1.13}, {"atoms": "Si2–O8", "group": "O(O)", "length_ang": 1.715, "bond_order": 0.61, "charge": -0.58, "hydrogen_bonds_accepted": 0}]}], "barrier": {"at_25_C_kJ_per_mol": {"ωB97M-V": 65.1, "PBE0-D3(BJ)": 60.8, "r²SCAN-D4": 52.6, "LC-ωPBE-D3(BJ)": 68.2, "ωB97M-V in C-PCM": 64.3}, "range_over_the_methods_kJ_per_mol": 15.6, "that_range_as_percent_of_ωB97M-V's_barrier": 24, "by_ωB97M-V_it_runs": "from the separate reactants to saddle 2", "its_parts_by_ωB97M-V_kJ_per_mol": {"energy_in_a_vacuum": -75.6, "the_continuum": 59.5, "zero_point_energy": 13.1, "thermal_enthalpy": -8.8, "minus_T_times_entropy": 76.9}, "the_same_rise_by_the_structures'_B3LYP-D4_kJ_per_mol": 74.8}, "rates": [{"celsius": 25, "barrier_by_ωB97M-V_kJ_per_mol": 65.1, "log10_of_the_rate_per_second_with_1_mol_per_L_of_etchant": {"ωB97M-V": 1.4, "PBE0-D3(BJ)": 2.1, "r²SCAN-D4": 3.6, "LC-ωPBE-D3(BJ)": 0.8, "ωB97M-V in C-PCM": 1.5}, "log10_of_the_dilute_rate_constant_from_the_separate_reactants_by_ωB97M-V_L_per_mol_s": 1.4}, {"celsius": 80, "barrier_by_ωB97M-V_kJ_per_mol": 78.5, "log10_of_the_rate_per_second_with_1_mol_per_L_of_etchant": {"ωB97M-V": 1.3, "PBE0-D3(BJ)": 1.9, "r²SCAN-D4": 3.6, "LC-ωPBE-D3(BJ)": 0.8, "ωB97M-V in C-PCM": 1.7}}], "net_reaction": {"about": "That bond's reaction with the neutral reagent, between separate molecules in the continuum with no explicit water, each at 1 mol/L but for water, which is pure. Against eight measured equilibria, ωB97M-V's net reactions are 28 kJ/mol (109%) too favourable for the four in which HF replaces a borate's OH, and 6 (47%) off on average for the rest.", "smiles": "OO + O[Si](O)(C[SiH3])N[SiH3] >> N[SiH3] + OO[Si](O)(O)C[SiH3]", "free_energy_at_25_C_kJ_per_mol": {"ωB97M-V": -15.9, "PBE0-D3(BJ)": -11.2, "r²SCAN-D4": -20.6, "LC-ωPBE-D3(BJ)": -8.4, "CCSD(T)": -15.8, "ωB97M-V in C-PCM": -20.3}, "energy_without_thermal_terms_by_ωB97M-V_kJ_per_mol": -11.8}, "other_saddles_or_held_points": {"about": "These are the structures' own B3LYP-D4 energies, with no thermal terms, above the reactants' complex. None is on the paths above.", "list": [{"between": ["the products' complex", "an adduct"], "is_a_saddle": true, "energy_kJ_per_mol": 44.3, "changing_bonds_ang": ["Si–N 2.40"]}, {"between": ["the reactants' complex", "an adduct"], "is_a_saddle": true, "energy_kJ_per_mol": 76.3, "changing_bonds_ang": ["Si–O 2.67", "O–H 1.39", "O–H 1.08"]}, {"between": ["intermediate 1", "an adduct"], "is_a_saddle": true, "energy_kJ_per_mol": 80.0, "changing_bonds_ang": ["N–H 1.23", "O–H 1.30"]}, {"between": ["the products' complex", "intermediate 1"], "is_a_saddle": true, "energy_kJ_per_mol": 80.9, "changing_bonds_ang": ["Si–N 1.97", "N–H 1.23", "O–H 1.30"]}]}, "starts_in_the_search": 9331, "series": ["Si(OH)₂R–NHSiH₃, in which what changes is the group R on the centre", "Si(CH₂SiH₃)(OH)₂–NHSiH₃ with each etchant"], "structures_ang": {"the separate cluster": ["O 1.724 0.617 -0.516", "Si 0.727 -0.699 -0.399", "O 1.477 -2.098 -0.866", "C -0.741 -0.536 -1.515", "Si -1.819 0.973 -1.259", "N 0.370 -0.731 1.277", "Si 0.544 0.531 2.450", "H 1.904 0.996 -1.389", "H 2.237 -2.396 -0.343", "H -1.373 -1.432 -1.381", "H -0.397 -0.545 -2.565", "H -2.964 0.970 -2.208", "H -1.047 2.224 -1.479", "H -2.369 1.009 0.122", "H -0.027 -1.601 1.632", "H 0.018 1.818 1.931", "H -0.223 0.139 3.658", "H 1.958 0.762 2.850"], "the reactants' complex": ["O -0.264 -1.352 -0.106", "Si 0.534 -0.044 0.393", "O 1.300 0.698 -0.892", "C 1.828 -0.460 1.674", "Si 2.893 0.947 2.283", "N -0.519 1.192 1.013", "Si -0.808 2.755 0.352", "O 0.127 -0.491 -3.119", "O 0.023 -1.846 -2.627", "O -2.823 -0.963 -0.560", "O -2.432 0.246 -2.948", "O 0.138 -3.667 1.119", "H -0.829 -0.189 -3.135", "H 0.958 0.408 -1.767", "H 1.312 -0.892 2.551", "H 2.484 -1.253 1.272", "H 3.916 0.475 3.257", "H 2.079 1.987 2.967", "H 3.622 1.606 1.166", "H -1.041 0.971 1.861", "H -1.308 2.709 -1.048", "H 0.407 3.615 0.339", "H -1.836 3.427 1.189", "H -0.076 -1.703 -1.618", "H -1.850 -1.110 -0.330", "H -3.149 -0.348 0.113", "H -2.999 -0.192 -3.601", "H -2.658 -0.180 -2.077", "H 0.004 -2.781 0.667", "H 0.965 -3.565 1.612"], "saddle 1": ["O 0.206 -2.996 -0.047", "Si 0.481 -1.381 -0.461", "O 0.655 -1.516 -2.110", "C 2.071 -0.927 0.410", "Si 1.835 -0.411 2.188", "N -0.977 -0.763 0.220", "Si -2.233 -1.630 1.021", "O 0.502 1.017 -1.190", "O 1.414 1.137 -2.322", "O 0.371 3.059 0.421", "O -2.413 2.617 0.158", "O -1.846 1.348 -2.307", "H 0.866 -3.636 -0.344", "H 0.972 -0.683 -2.513", "H 2.614 -0.125 -0.115", "H 2.725 -1.818 0.406", "H 3.144 -0.230 2.877", "H 1.073 -1.433 2.953", "H 1.102 0.877 2.299", "H -1.137 0.238 0.139", "H -1.770 -2.348 2.237", "H -2.904 -2.635 0.154", "H -3.256 -0.634 1.438", "H 2.288 1.209 -1.901", "H 0.505 2.286 -0.220", "H 0.713 2.735 1.268", "H -1.473 2.831 0.355", "H -2.357 2.164 -0.712", "H -2.245 0.469 -2.386", "H -0.928 1.181 -1.916"], "intermediate 1": ["O -1.754 -0.484 1.150", "Si -0.503 -0.194 0.011", "O -1.314 1.258 -0.631", "C -0.618 -1.104 -1.633", "Si 0.933 -0.983 -2.658", "N 0.935 0.703 0.431", "Si 1.308 2.337 0.040", "O 0.374 -1.637 0.841", "O -0.486 -2.789 1.029", "O -1.327 2.240 -3.136", "O -1.003 -0.107 3.824", "O 1.460 -1.367 3.270", "H -2.581 -0.021 0.954", "H -1.567 1.926 0.022", "H -0.804 -2.176 -1.455", "H -1.452 -0.720 -2.242", "H 0.810 -1.759 -3.926", "H 1.241 0.419 -3.045", "H 2.119 -1.521 -1.939", "H 1.680 0.202 0.911", "H 0.373 3.323 0.650", "H 1.346 2.628 -1.416", "H 2.664 2.619 0.586", "H -1.313 -2.359 1.334", "H -0.408 2.186 -3.436", "H -1.304 1.873 -2.213", "H -1.328 -0.205 2.901", "H -0.119 -0.534 3.787", "H 1.092 -1.496 2.350", "H 1.547 -2.259 3.637"], "saddle 2": ["O 0.226 0.405 -1.957", "Si -0.188 -0.388 -0.429", "O 1.363 -0.062 0.154", "C -0.593 -2.064 -1.195", "Si 0.840 -3.259 -1.136", "N -0.622 -0.996 1.371", "Si 0.511 -0.901 2.702", "O -1.467 0.780 -0.271", "O -2.256 0.736 0.962", "O 1.521 2.753 -2.128", "O -1.189 2.951 2.136", "O -0.793 3.443 -0.667", "H -0.463 0.357 -2.634", "H 1.946 0.376 -0.483", "H -1.443 -2.543 -0.681", "H -0.876 -1.945 -2.255", "H 1.250 -3.545 0.265", "H 0.496 -4.562 -1.771", "H 2.025 -2.718 -1.854", "H -1.086 -1.907 1.354", "H 0.869 0.509 2.965", "H -0.165 -1.437 3.917", "H 1.736 -1.710 2.497", "H -1.554 -0.170 1.440", "H 1.088 1.857 -2.089", "H 2.328 2.665 -1.599", "H -1.615 2.121 1.795", "H -0.888 3.374 1.308", "H 0.068 3.384 -1.134", "H -1.067 2.499 -0.587"], "intermediate 2": ["O -0.515 -1.657 0.604", "Si 0.242 -0.172 0.484", "O -0.399 0.952 -0.578", "C 1.322 0.452 1.889", "Si 1.709 2.275 1.780", "N -1.490 0.450 1.662", "Si -2.990 0.651 0.726", "O 1.627 -0.658 -0.454", "O 1.306 -1.200 -1.788", "O 0.979 -3.586 -0.836", "O -1.202 -1.518 -2.750", "O 1.146 1.102 -2.938", "H -0.032 -2.390 0.164", "H 0.120 1.089 -1.400", "H 0.862 0.252 2.871", "H 2.283 -0.088 1.866", "H 2.366 2.613 0.490", "H 2.621 2.708 2.874", "H 0.471 3.095 1.889", "H -1.586 -0.254 2.400", "H -3.032 2.031 0.202", "H -4.151 0.443 1.630", "H -3.059 -0.348 -0.358", "H -1.258 1.325 2.141", "H 1.162 -2.720 -1.333", "H 0.395 -4.093 -1.419", "H -1.853 -1.141 -2.141", "H -0.324 -1.358 -2.306", "H 1.973 1.581 -2.782", "H 1.306 0.161 -2.586"], "saddle 3": ["O -0.669 -2.005 0.185", "Si 0.084 -0.503 0.082", "O -0.350 0.504 -1.134", "C 1.087 0.182 1.519", "Si 1.435 2.010 1.352", "N -1.679 0.130 1.091", "Si -3.222 -0.414 0.375", "O 1.596 -1.143 -0.652", "O 1.375 -1.813 -1.929", "O -1.984 2.595 -1.068", "O 0.884 0.361 -3.222", "O 2.972 -3.027 0.747", "H -0.167 -2.706 -0.257", "H 0.244 0.493 -2.112", "H 0.582 0.013 2.484", "H 2.063 -0.327 1.576", "H 2.211 2.300 0.118", "H 2.223 2.523 2.508", "H 0.174 2.799 1.294", "H -1.612 -0.202 2.059", "H -4.270 0.591 0.674", "H -3.578 -1.698 1.014", "H -3.090 -0.566 -1.085", "H -1.642 1.153 1.151", "H -1.654 3.140 -0.337", "H -1.360 1.815 -1.094", "H 1.645 0.958 -3.200", "H 1.261 -1.010 -2.552", "H 2.465 -2.345 0.237", "H 2.975 -3.809 0.176"], "the products' complex": ["O 0.238 2.303 -0.978", "Si -0.323 0.778 -0.669", "O 0.822 -0.329 -0.670", "C -1.752 0.454 -1.819", "Si -3.168 1.675 -1.850", "N 0.728 -1.409 2.081", "Si -0.424 -2.670 2.399", "O -1.149 0.831 0.833", "O -0.239 1.134 1.931", "O 3.276 0.177 0.020", "O 0.178 -2.825 -1.277", "O 2.810 2.835 -0.189", "H 1.166 2.520 -0.715", "H 1.606 -1.452 2.602", "H -2.164 -0.544 -1.588", "H -1.337 0.392 -2.841", "H -2.696 3.048 -2.170", "H -3.872 1.727 -0.542", "H -4.175 1.299 -2.881", "H 0.930 -1.232 1.085", "H -0.766 -2.636 3.843", "H 0.052 -4.044 2.078", "H -1.633 -2.394 1.588", "H 2.320 -0.047 -0.236", "H 3.365 -0.104 0.943", "H 0.115 0.214 2.149", "H -0.767 -2.911 -1.090", "H 0.397 -1.872 -1.049", "H 3.100 1.889 -0.090", "H 3.361 3.196 -0.900"]}, "run_times": ["search by a learned potential (OrbMol-v2) plus a model of solvation (30 atoms): 959 s on 32 vCPUs (AMD EPYC).", "convergence of saddles, with the descents to their ends, by B3LYP-D4 in C-PCM water, in PySCF, 8 runs (30 atoms): 662 to 1,654 s each on 16 vCPUs (AMD EPYC).", "relaxation of the lowest candidates by B3LYP-D4 in C-PCM water, in PySCF, 4 runs (30 atoms): 503 to 780 s each on 16 vCPUs (AMD EPYC).", "vibrations by B3LYP-D4 in C-PCM water, in PySCF, 7 runs (30 atoms): 525 to 1,046 s each on 32 vCPUs (AMD EPYC, Intel Xeon).", "def2-TZVPD single points in PySCF, in four functionals in SMD water, and in ωB97M-V also in C-PCM and a vacuum, 11 runs (30 atoms): 594 to 809 s each on 8 vCPUs (AMD EPYC, Intel Xeon).", "search by a learned potential (OrbMol-v2) plus a model of solvation, 3 runs (12 to 18 atoms): 138 to 329 s each on 16 vCPUs (AMD EPYC).", "relaxation of the lowest candidates by B3LYP-D4 in C-PCM water, in PySCF (18 atoms): 223 s on 8 vCPUs (AMD EPYC).", "vibrations by B3LYP-D4 in C-PCM water, in PySCF, 2 runs (15 to 18 atoms): 174 to 230 s each on 16 vCPUs (Intel Xeon).", "relaxation of the lowest candidates by B3LYP-D4 in C-PCM water, in PySCF, 4 runs (4 to 15 atoms): 19 to 176 s each on 4 vCPUs (AMD EPYC).", "vibrations by B3LYP-D4 in C-PCM water, in PySCF, 3 runs (4 to 12 atoms): 13 to 170 s each on 4 vCPUs (AMD EPYC).", "search by a learned potential (OrbMol-v2) plus a model of solvation, 2 runs (4 to 7 atoms): 22 to 60 s each on 4 vCPUs (AMD EPYC).", "def2-TZVPD single points in PySCF, in four functionals in SMD water, and in ωB97M-V also in C-PCM and a vacuum, 5 runs (4 to 18 atoms): 22 to 272 s each on 4 vCPUs (AMD EPYC, Intel Xeon)."]}